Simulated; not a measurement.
{"formula": "TeCl4", "space_group": "C2/c", "property": "an error bar on a formation energy", "method": {"name": "BEEF-vdW's ensemble, starting from the crystal as relaxed in r²SCAN+rVV10", "program": "VASP 6.6.1", "settings": {"compare": "elements"}, "run_in": "BEEF-vdW", "as_run": ["Energies in BEEF-vdW, by VASP. Each spread is one standard deviation over its ensemble of functionals, with the structures and densities held.", "The crystal was relaxed again in BEEF-vdW, and its volume grew by 14.3%."], "by_quantity": ["formation energy: BEEF-vdW, with its ensemble's spread"], "in_general": "The crystal, its elements and competing phases are relaxed in BEEF-vdW, which has an ensemble of variants (Wellendorff et al., 2012). All variants are GGAs with the same dispersion, so their spread misses shared errors. Of our 124 nonmagnetic compounds, 65% had a measured enthalpy within one spread. BEEF-vdW's formation enthalpies averaged 0.18 eV per atom too shallow for insulators, 0.12 for carbides, nitrides and borides, and about right for intermetallics. VASP gives the energies, their parts, forces and stresses, and ASE makes the ensemble's members from the parts. Our own scripts step the structures to their minima, take differences between phases, and work out the members' spread and shares."}, "notes": ["Energies in BEEF-vdW, by VASP. Each spread is one standard deviation over its ensemble of functionals, with the structures and densities held.", "It wasn't set against any competing phase."], "caution": "Some of these results are doubtful; see the notes after them.", "values": {"formation_energy_in_BEEF-vdW_in_eV_per_atom": "-0.756 (relaxed again to a volume 14% larger than its ground state's)", "spread_of_the_formation_energy_over_BEEF-vdW's_ensemble_in_eV_per_atom": "0.143 (relaxed again to a volume 14% larger than its ground state's)"}, "structure": {"cell": {"a": 16.757, "b": 10.417, "c": 14.973, "beta": 116.8}, "sites": [["Te", "8f", 0.0011, 0.2309, 0.3925], ["Te", "8f", 0.1435, 0.4773, 0.821], ["Cl", "8f", 0.0002, 0.4899, 0.8804], ["Cl", "8f", -0.0002, 0.0065, 0.3769], ["Cl", "8f", 0.1131, 0.2412, 0.0583], ["Cl", "8f", 0.1183, 0.2388, 0.5549], ["Cl", "8f", 0.1346, 0.244, 0.3179], ["Cl", "8f", 0.133, 0.2517, 0.8124], ["Cl", "8f", 0.2468, 0.4917, 0.7557], ["Cl", "8f", 0.2484, 0.4828, 0.9906]], "relaxed_in": "r²SCAN+rVV10", "starting_structure": "a measured one from the Crystallography Open Database"}, "notes_on_the_results": {"notes": ["The crystal was relaxed again in BEEF-vdW, and its volume grew by 14.3%.", "Formation energy: −0.756 eV per atom, with a spread of 0.143, from trigonal Te (space group P3_121) and Cl₂ molecules.", "In BEEF-vdW the crystal relaxed again to a volume 14% larger than its ground state's. So a difference from a value for the ground state's structure may be partly the structure's."], "on_the_method": {"uncertainty_of_the_calculation": {"formation energy": "0.14 eV per atom"}}}, "run_times": {"this_calculation": ["VASP, BEEF-vdW single point (40 atoms, 9 k-points, light settings): 2.1 min on 32 vCPUs (Intel Xeon).", "The learned potential PET-OMat, finite-difference Hessian to precondition DFT's relaxation, 2 runs (40 atoms): 14 to 16 s each on 4 vCPUs (AMD EPYC).", "VASP, BEEF-vdW relaxation, 2 runs (40 atoms): 18 min (18 k-points, 3 steps) and 28 min (9 k-points, 9 steps) on 32 vCPUs (AMD EPYC).", "VASP, BEEF-vdW single point with its error ensemble (40 atoms, 18 k-points): 11 min on 32 vCPUs (AMD EPYC).", "VASP, BEEF-vdW single point with its error ensemble, 2 runs: 13 s (3 atoms, 240 k-points) and 2.6 min (2 atoms, 1 k-point) on 16 vCPUs.", "Together these used 32 vCPU-hours."]}}